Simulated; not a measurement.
{"formula": "Al2O3", "space_group": "R-3c", "property": "an insulator's quasiparticle gap, with spin–orbit coupling", "method": {"name": "G₀W₀ with spin–orbit coupling, starting from the crystal as relaxed in r²SCAN", "program": "dft", "run_in": "G₀W₀ from r²SCAN", "as_run": ["G₀W₀ from r²SCAN, by the DFT code, on the structure that r²SCAN relaxed in the DFT code, with the screening's full dependence on frequency and without phonons."], "in_general": "One step of many-body perturbation theory corrects the band edges, usually r²SCAN's. With elements beyond Ni, each then moves as spin–orbit coupling moves it in r²SCAN. Excitons and phonons are left out. On 23 heavy-atom crystals it missed measured gaps by 0.2 eV on average and 0.9 at worst, mostly too wide. Beyond those, CsF's was 0.8 too narrow. Copper's filled d levels make gaps about 1 eV too narrow, probably partly because our basis is incomplete. The DFT code calculates the quasiparticle levels, and r²SCAN's with and without the coupling. Our own scripts extrapolate the first in plane waves and k-points, interpolate them onto the crystal's denser bands, and add the coupling's effect.", "caveats": ["Leaving out phonons usually makes such a gap too wide, but G₀W₀ itself can fall short here, and the two errors then partly cancel: against measured gaps with the phonons' narrowing removed, G₀W₀ from r²SCAN was 0.3 eV too narrow in MgO and 0.9 in LiF.", "No parameter was fitted to measurement, but r²SCAN is G₀W₀'s usual start here because it came nearest to measured gaps in tests, which may have included this crystal."]}, "notes": ["G₀W₀ from r²SCAN, by the DFT code, on the structure that r²SCAN relaxed in the DFT code, with the screening's full dependence on frequency and without phonons.", "Leaving out phonons usually makes such a gap too wide, but G₀W₀ itself can fall short here, and the two errors then partly cancel: against measured gaps with the phonons' narrowing removed, G₀W₀ from r²SCAN was 0.3 eV too narrow in MgO and 0.9 in LiF."], "values": {"band_gap_by_G₀W₀_in_eV": 9.64, "least_direct_gap_by_G₀W₀_in_eV": 9.64, "excess_of_the_least_direct_gap_over_the_band_gap_by_G₀W₀_in_eV": 0}, "structure": {"cell": {"a": 4.759, "c": 12.995}, "sites": [["Al", "12c", 0, 0, 0.1481], ["O", "18e", 0.3064, 0, 0.25]], "relaxed_in": "r²SCAN", "starting_structure": "a measured one from the Crystallography Open Database"}, "notes_on_the_results": {"notes": ["Band gap by G₀W₀: 9.64 eV, direct, at Γ. Other k-points, in another valley or along a flat band, lie so near an edge in energy that whether the gap is direct is too close to tell. Taken at face value, the valence band is 0.05 eV lower at a point near k = (0.11, 0.11, 0) than at Γ. Here k is in the reciprocal axes of the conventional cell. No atom is heavy enough for spin–orbit coupling to matter, so it wasn't calculated.", "In r²SCAN, G₀W₀'s two edge states lie 7.14 eV apart. With bare exact exchange in place of r²SCAN's exchange and correlation they would lie 17.2 eV apart, so screening takes back 7.5 eV. The quasiparticles' weights Z are 0.82 at the top and 0.86 at the bottom.", "Convergence: 64 k-points, with the screening and the empty bands cut off at 100 eV, give an unconverged 9.21 eV. Extrapolating the mesh, from 27 and 64 points, changes that by −0.02 eV. Extrapolating the basis, by runs with harder PAW files and cutoffs of up to 400 eV on a coarser mesh, and by a remainder that is fitted to higher cutoffs in small cells, changes it by +0.45 eV. The numerical error is about ±0.06 eV, mostly from the basis."], "on_the_method": {"caveats": ["The numerical error is about ±0.06 eV, mostly from the basis."], "uncertainty_of_the_calculation": {"band gap": "0.06 eV"}}}, "run_times": {"this_calculation": ["G₀W₀@r²SCAN quasiparticle energies with their ground state, 5 runs (10 atoms): from 16 s (2×2×2 k-mesh, 217 bands, 100 eV screening cutoff) to 5.2 min (2×2×2 k-mesh, 849 bands, 260 eV screening cutoff) on 4 vCPUs (Intel Xeon), summing to 11 min.", "G₀W₀@r²SCAN quasiparticle energies with their ground state (10 atoms, 2×2×2 k-mesh, 1,583 bands, 400 eV screening cutoff): 7.6 min on 16 vCPUs (Intel Xeon).", "r²SCAN single point with band energies (10 atoms, 100 k-points, bands at 14 k-points): 3 s on 4 vCPUs (Intel Xeon).", "Together these used 2.7 vCPU-hours."]}}